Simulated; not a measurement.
{"material": "NiAs on diamond(001)", "family": "contacts to diamond", "design": {"semiconductor": "diamond", "face": "(001)", "contact": "NiAs", "termination": null}, "name": "NiAs on diamond(001)", "semiconductor": "diamond", "semiconductor_face": "(001)", "contact": "NiAs", "contact_structure": "NiAs type", "contact_space_group": "P6_3/mmc", "spin": "none, so any magnetic order is left out", "terminating_element": null, "segregated_element": null, "method": "Periodic cells of alternating semiconductor and contact, each with two interfaces and its own orientation of the contact, which takes the strain. The learned potential PET-MAD chose each cell's endings and arrangement. Our DFT code then relaxed all but the semiconductor's middle in r²SCAN (PAW, 480 eV). A barrier joins r²SCAN's Fermi level to the bulk's HSE06 band edges through the electrostatic potential in that middle, with spin–orbit coupling in the valence edge. It and the interface energy are means of the cell's two interfaces. The interface energy is against the bulk semiconductor and the strained contact, whose strain energy is the learned potential's, at the chemical potentials given, which are in the middle of any range that is left free, and against the pure element for any added atoms. That with no reservoir has each cell at the potentials that favour it least, of those that the two crystals allow. A relaxation has settled once its forces are under 0.12 eV/Å and the next step promises under 0.03 eV, or once they are under 0.35 eV/Å and two steps have gained under 0.03 eV.", "check_against_measurements": {"summary": "This method failed its comparison with measurements on such contacts. Against published hole barriers of 38 contacts on bare or terminated diamond, it was 0.62 eV off (root mean square), and 0.31 eV too high on average. The difference between two contacts or terminations was 0.66 eV off, which ties with the 0.67 eV of predicting none. Compounds and interface energies are unchecked. That comparison came before terminated faces were made to keep their order, and a rerun of most of those cases was no better. The calculated gap is 5.30 eV, against a measured 5.47 (as quoted by Baumann and Nemanich, Journal of Applied Physics 83, 2072, 1998). So these values are this method's, and aren't known to be a real contact's.", "properties": {}}, "notes": ["arsenic's chemical potential is against its layers as r²SCAN relaxed them, which lie much further apart than in grey arsenic", "every interface is clean and at 0 K; the search lets the outer 3 to 4 Å of each crystal mix, which for a reactive metal can take up most or all of the contact, as that may be only 11 Å thick", "the search is short and can miss the lowest arrangement, and the barriers have no image lowering or band bending", "the k-mesh is shifted to leave out the zone's centre, so states at a band's very edge aren't sampled; a negative barrier means that the Fermi level lies in the band, and its size is rough", "VASP supplied the band edges' small steps from the k-mesh to the true extrema, and the spin–orbit shift"], "electron_barrier_eV": 4.55, "hole_barrier_eV": 0.74, "hse06_band_gap_eV": 5.3, "interface_energy_J_per_m2": 3.66, "interface_energy_with_no_reservoir_J_per_m2": 4.03, "values_are": "means over the cells", "cells_without_a_result": 0, "barrier_standard_error_eV": 0.1, "barrier_standard_error_is": "from the 0.14 eV by which such a contact's cells usually scatter", "chemical_potentials_against_the_elements_eV": {"C": 0.0, "Ni": -0.29, "As": -0.29}, "cells": [{"contact_face": "(10-10)", "contact_strains_percent": [4.9, 0.4], "area_angstrom2": 38.0, "formula": "C120As16Ni22", "electron_barrier_eV": 4.49, "hole_barrier_eV": 0.8, "interface_energy_J_per_m2": 3.63, "k_mesh": [6, 4, 1], "largest_force_eV_per_angstrom": 0.324, "relaxation_settled": true, "thickest_mixed_layer_angstrom": 0.0, "contact_atoms": 38, "contact_atoms_over_3.6_angstrom_from_the_semiconductors": 20, "structure_from_the_learned_potential": {"lattice_angstrom": [[5.035, 0.0, 0.0], [0.0, 7.553, 0.0], [1.27, -3.78, 32.045]], "species": ["Ni", "Ni", "Ni", "Ni", "As", "As", "As", "Ni", "As", "Ni", "Ni", "Ni", "Ni", "C", "C", "C", "C", "C", "C", "C", "C", "C", "C", "C", "C", "C", "C", "C", "C", "C", "C", "C", "C", "C", "C", "C", "C", "C", "C", "C", "C", "C", "C", "C", "C", "C", "C", "C", "C", "C", "C", "C", "C", "C", "C", "C", "C", "C", "C", "C", "C", "C", "C", "C", "C", "C", "C", "C", "C", "C", "C", "C", "C", "C", "C", "C", "C", "C", "C", "C", "C", "C", "C", "C", "C", "C", "C", "C", "C", "C", "C", "C", "C", "C", "C", "C", "C", "C", "C", "C", "C", "C", "C", "C", "C", "C", "C", "C", "C", "C", "C", "C", "C", "C", "C", "C", "C", "C", "C", "C", "C", "C", "C", "C", "C", "C", "C", "C", "C", "C", "C", "C", "C", "Ni", "Ni", "Ni", "Ni", "As", "Ni", "As", "As", "As", "Ni", "Ni", "Ni", "Ni", "As", "As", "As", "As", "Ni", "Ni", "Ni", "Ni", "As", "As", "As", "As"], "cartesian_positions_angstrom": [[1.318, 6.296, -11.783], [3.83, 6.288, -11.736], [1.37, 2.517, -11.69], [3.83, 2.519, -11.62], [2.548, 0.621, -10.649], [2.541, 4.412, -10.644], [0.086, 6.289, -9.798], [2.533, 2.513, -8.996], [0.122, 2.506, -8.893], [3.783, 0.188, -8.604], [3.772, 4.845, -8.6], [1.26, 4.784, -8.514], [1.268, 0.243, -8.519], [2.559, 5.011, -7.116], [2.575, 0.015, -7.121], [4.995, 0.02, -7.114], [4.983, 5.008, -7.11], [2.963, 2.519, -7.042], [4.578, 2.507, -6.993], [5.03, 6.291, -6.277], [2.539, 6.291, -6.283], [2.568, 1.255, -6.249], [2.569, 3.774, -6.24], [4.974, 3.776, -6.222], [4.985, 1.25, -6.221], [1.26, 1.277, -5.377], [1.256, 3.757, -5.382], [1.266, 6.289, -5.377], [3.784, 6.291, -5.343], [3.771, 3.813, -5.276], [3.772, 1.207, -5.288], [1.261, 7.552, -4.474], [1.263, 5.03, -4.475], [1.258, 2.516, -4.47], [3.777, 7.534, -4.428], [3.772, 5.05, -4.43], [3.774, 2.503, -4.435], [2.518, 0.0, -3.561], [2.518, 2.518, -3.561], [2.518, 5.036, -3.561], [0.0, 0.0, -3.561], [0.0, 2.518, -3.561], [0.0, 5.036, -3.561], [2.518, 1.259, -2.67], [2.518, 3.777, -2.67], [2.518, 6.294, -2.67], [0.0, 1.259, -2.67], [0.0, 3.777, -2.67], [5.036, 6.294, -2.67], [3.777, 6.294, -1.78], [3.777, 1.259, -1.78], [3.777, 3.777, -1.78], [1.259, 6.294, -1.78], [1.259, 1.259, -1.78], [1.259, 3.777, -1.78], [3.777, 7.553, -0.89], [3.777, 2.518, -0.89], [3.777, 5.036, -0.89], [1.259, 7.553, -0.89], [1.259, 2.518, -0.89], [1.259, 5.036, -0.89], [0.0, 5.036, 0.0], [0.0, 0.0, 0.0], [0.0, 2.518, 0.0], [2.518, 5.036, 0.0], [2.518, 0.0, 0.0], [2.518, 2.518, 0.0], [0.0, 6.294, 0.89], [0.0, 1.259, 0.89], [0.0, 3.777, 0.89], [2.518, 6.294, 0.89], [2.518, 1.259, 0.89], [2.518, 3.777, 0.89], [1.259, 3.777, 1.78], [1.259, 6.294, 1.78], [1.259, 1.259, 1.78], [3.777, 3.777, 1.78], [3.777, 6.294, 1.78], [3.777, 1.259, 1.78], [1.259, 5.036, 2.67], [1.259, 7.553, 2.67], [1.259, 2.518, 2.67], [3.777, 5.036, 2.67], [3.777, 7.553, 2.67], [3.777, 2.518, 2.67], [2.518, 2.518, 3.561], [2.518, 5.036, 3.561], [2.518, 0.0, 3.561], [5.036, 2.518, 3.561], [5.036, 5.036, 3.561], [5.036, 0.0, 3.561], [-0.002, 6.292, 4.448], [-0.001, 1.257, 4.45], [2.518, 6.294, 4.455], [5.042, 3.779, 4.45], [2.514, 3.78, 4.451], [2.518, 1.254, 4.451], [3.786, 6.295, 5.343], [1.249, 6.295, 5.339], [1.258, 3.777, 5.344], [3.779, 1.251, 5.34], [1.256, 1.258, 5.335], [3.781, 3.782, 5.335], [1.253, 2.513, 6.219], [3.777, 2.517, 6.22], [1.254, 7.55, 6.228], [3.783, 5.04, 6.232], [3.776, 7.548, 6.234], [1.252, 5.043, 6.23], [2.512, 2.521, 7.089], [2.513, 7.542, 7.106], [2.518, 5.047, 7.102], [5.036, 2.52, 7.125], [-0.0, 0.002, 7.141], [5.035, 5.037, 7.146], [2.51, 1.231, 7.943], [2.514, 3.807, 7.943], [2.521, 6.295, 8.01], [0.0, 3.752, 8.035], [5.028, 1.284, 8.032], [-0.002, 6.3, 8.044], [3.72, 1.26, 8.887], [3.724, 3.791, 8.888], [1.298, 1.261, 8.902], [1.307, 3.779, 8.904], [3.766, 6.3, 8.952], [1.273, 6.301, 8.946], [3.329, 2.525, 9.658], [1.707, 2.519, 9.704], [3.721, 5.018, 9.78], [3.725, 0.032, 9.777], [1.305, 5.018, 9.78], [1.31, 0.025, 9.782], [5.035, 4.784, 11.183], [5.038, 0.258, 11.183], [2.511, 4.848, 11.271], [2.516, 0.199, 11.271], [3.899, 2.519, 11.558], [1.27, 2.524, 11.657], [3.862, 6.297, 12.454], [1.285, 4.415, 13.306], [1.286, 0.626, 13.305], [2.583, 2.528, 14.259], [0.121, 2.518, 14.356], [2.572, 6.305, 14.391], [0.062, 6.294, 14.437], [3.831, 0.689, 15.256], [3.832, 4.352, 15.258], [1.381, 2.517, 16.371], [1.352, 6.293, 16.44], [2.602, 4.41, 17.371], [2.601, 0.627, 17.37], [0.084, 4.401, 17.332], [0.084, 0.63, 17.33], [3.876, 2.516, 18.261], [3.892, 6.293, 18.329], [1.32, 4.458, 19.445], [1.32, 0.568, 19.443]]}, "structure_relaxed_in_r2scan": {"lattice_angstrom": [[5.035, 0.0, 0.0], [0.0, 7.553, 0.0], [1.264, -3.777, 31.998]], "species": ["Ni", "Ni", "Ni", "Ni", "As", "As", "As", "Ni", "As", "Ni", "Ni", "Ni", "Ni", "C", "C", "C", "C", "C", "C", "C", "C", "C", "C", "C", "C", "C", "C", "C", "C", "C", "C", "C", "C", "C", "C", "C", "C", "C", "C", "C", "C", "C", "C", "C", "C", "C", "C", "C", "C", "C", "C", "C", "C", "C", "C", "C", "C", "C", "C", "C", "C", "C", "C", "C", "C", "C", "C", "C", "C", "C", "C", "C", "C", "C", "C", "C", "C", "C", "C", "C", "C", "C", "C", "C", "C", "C", "C", "C", "C", "C", "C", "C", "C", "C", "C", "C", "C", "C", "C", "C", "C", "C", "C", "C", "C", "C", "C", "C", "C", "C", "C", "C", "C", "C", "C", "C", "C", "C", "C", "C", "C", "C", "C", "C", "C", "C", "C", "C", "C", "C", "C", "C", "C", "Ni", "Ni", "Ni", "Ni", "As", "Ni", "As", "As", "As", "Ni", "Ni", "Ni", "Ni", "As", "As", "As", "As", "Ni", "Ni", "Ni", "Ni", "As", "As", "As", "As"], "cartesian_positions_angstrom": [[1.297, 6.295, -11.803], [3.797, 6.295, -11.642], [1.345, 2.519, -11.684], [3.816, 2.519, -11.576], [2.504, 0.613, -10.631], [2.504, 4.425, -10.632], [0.127, 6.296, -9.764], [2.593, 2.519, -9.018], [0.106, 2.519, -8.9], [3.759, 0.168, -8.611], [3.76, 4.87, -8.612], [1.276, 4.751, -8.542], [1.276, 0.288, -8.541], [2.545, 5.019, -7.11], [2.544, 0.019, -7.109], [5.01, 0.031, -7.115], [5.012, 5.009, -7.115], [2.964, 2.522, -7.057], [4.599, 2.514, -7.001], [5.031, 6.297, -6.298], [2.521, 6.295, -6.289], [2.567, 1.26, -6.25], [2.566, 3.782, -6.248], [4.986, 3.781, -6.235], [4.997, 1.255, -6.228], [1.266, 1.288, -5.372], [1.257, 3.754, -5.384], [1.257, 6.291, -5.369], [3.776, 6.298, -5.356], [3.774, 3.81, -5.285], [3.777, 1.226, -5.289], [1.259, 7.559, -4.476], [1.26, 5.025, -4.474], [1.262, 2.526, -4.467], [3.776, 7.54, -4.438], [3.776, 5.054, -4.439], [3.774, 2.517, -4.427], [2.518, 0.0, -3.561], [2.518, 2.518, -3.561], [2.518, 5.036, -3.561], [0.0, 0.0, -3.561], [0.0, 2.518, -3.561], [0.0, 5.036, -3.561], [2.518, 1.259, -2.67], [2.518, 3.777, -2.67], [2.518, 6.294, -2.67], [0.0, 1.259, -2.67], [0.0, 3.777, -2.67], [5.036, 6.294, -2.67], [3.777, 6.294, -1.78], [3.777, 1.259, -1.78], [3.777, 3.777, -1.78], [1.259, 6.294, -1.78], [1.259, 1.259, -1.78], [1.259, 3.777, -1.78], [3.777, 7.553, -0.89], [3.777, 2.518, -0.89], [3.777, 5.036, -0.89], [1.259, 7.553, -0.89], [1.259, 2.518, -0.89], [1.259, 5.036, -0.89], [0.0, 5.036, 0.0], [0.0, 0.0, 0.0], [0.0, 2.518, 0.0], [2.518, 5.036, 0.0], [2.518, 0.0, 0.0], [2.518, 2.518, 0.0], [0.0, 6.294, 0.89], [0.0, 1.259, 0.89], [0.0, 3.777, 0.89], [2.518, 6.294, 0.89], [2.518, 1.259, 0.89], [2.518, 3.777, 0.89], [1.259, 3.777, 1.78], [1.259, 6.294, 1.78], [1.259, 1.259, 1.78], [3.777, 3.777, 1.78], [3.777, 6.294, 1.78], [3.777, 1.259, 1.78], [1.259, 5.036, 2.67], [1.259, 7.553, 2.67], [1.259, 2.518, 2.67], [3.777, 5.036, 2.67], [3.777, 7.553, 2.67], [3.777, 2.518, 2.67], [2.518, 2.518, 3.561], [2.518, 5.036, 3.561], [2.518, 0.0, 3.561], [5.036, 2.518, 3.561], [5.036, 5.036, 3.561], [5.036, 0.0, 3.561], [-0.003, 6.295, 4.445], [-0.001, 1.256, 4.452], [2.522, 6.294, 4.455], [5.035, 3.778, 4.452], [2.516, 3.778, 4.452], [2.518, 1.259, 4.452], [3.788, 6.289, 5.345], [1.249, 6.289, 5.337], [1.256, 3.772, 5.344], [3.778, 1.252, 5.345], [1.256, 1.254, 5.343], [3.778, 3.772, 5.344], [1.254, 2.512, 6.23], [3.786, 2.513, 6.229], [1.25, 7.542, 6.23], [3.782, 5.035, 6.234], [3.788, 7.543, 6.234], [1.255, 5.037, 6.23], [2.519, 2.515, 7.092], [2.517, 7.532, 7.098], [2.516, 5.046, 7.106], [5.038, 2.508, 7.14], [0.003, -0.007, 7.148], [5.039, 5.032, 7.144], [2.519, 1.22, 7.948], [2.518, 3.804, 7.957], [2.518, 6.292, 8.018], [0.003, 3.75, 8.041], [5.042, 1.272, 8.049], [0.003, 6.288, 8.049], [3.731, 1.253, 8.897], [3.736, 3.778, 8.9], [1.314, 1.253, 8.914], [1.305, 3.78, 8.916], [3.77, 6.295, 8.964], [1.271, 6.295, 8.96], [3.338, 2.515, 9.664], [1.704, 2.518, 9.717], [3.753, 5.008, 9.779], [3.753, 0.027, 9.781], [1.29, 5.018, 9.776], [1.29, 0.018, 9.777], [5.055, 4.749, 11.205], [5.055, 0.287, 11.207], [2.504, 4.867, 11.277], [2.503, 0.169, 11.278], [3.886, 2.518, 11.561], [1.335, 2.518, 11.68], [3.906, 6.294, 12.428], [1.248, 4.424, 13.296], [1.249, 0.613, 13.296], [2.563, 2.518, 14.235], [0.091, 2.519, 14.351], [2.542, 6.294, 14.307], [0.042, 6.297, 14.465], [3.814, 0.687, 15.234], [3.814, 4.351, 15.234], [1.358, 2.519, 16.355], [1.396, 6.295, 16.426], [2.598, 4.387, 17.36], [2.598, 0.65, 17.36], [0.08, 4.427, 17.301], [0.08, 0.611, 17.301], [3.915, 2.519, 18.236], [3.873, 6.295, 18.307], [1.298, 4.463, 19.428], [1.298, 0.574, 19.428]]}}, {"contact_face": "(10-10)", "contact_strains_percent": [0.4, -6.8], "area_angstrom2": 50.7, "formula": "C176As24Ni32", "electron_barrier_eV": 4.61, "hole_barrier_eV": 0.68, "interface_energy_J_per_m2": 3.69, "k_mesh": [6, 4, 1], "largest_force_eV_per_angstrom": 0.254, "relaxation_settled": true, "thickest_mixed_layer_angstrom": 0.0, "contact_atoms": 56, "contact_atoms_over_3.6_angstrom_from_the_semiconductors": 36, "structure_from_the_learned_potential": {"lattice_angstrom": [[5.035, 0.0, 0.0], [0.0, 10.071, 0.0], [-0.001, -4.617, 34.791]], "species": ["Ni", "Ni", "Ni", "Ni", "Ni", "Ni", "As", "As", "As", "As", "As", "Ni", "As", "Ni", "Ni", "Ni", "Ni", "Ni", "Ni", "C", "C", "C", "C", "C", "C", "C", "C", "C", "C", "C", "C", "C", "C", "C", "C", "C", "C", "C", "C", "C", "C", "C", "C", "C", "C", "C", "C", "C", "C", "C", "C", "C", "C", "C", "C", "C", "C", "C", "C", "C", "C", "C", "C", "C", "C", "C", "C", "C", "C", "C", "C", "C", "C", "C", "C", "C", "C", "C", "C", "C", "C", "C", "C", "C", "C", "C", "C", "C", "C", "C", "C", "C", "C", "C", "C", "C", "C", "C", "C", "C", "C", "C", "C", "C", "C", "C", "C", "C", "C", "C", "C", "C", "C", "C", "C", "C", "C", "C", "C", "C", "C", "C", "C", "C", "C", "C", "C", "C", "C", "C", "C", "C", "C", "C", "C", "C", "C", "C", "C", "C", "C", "C", "C", "C", "C", "C", "C", "C", "C", "C", "C", "C", "C", "C", "C", "C", "C", "C", "C", "C", "C", "C", "C", "C", "C", "C", "C", "C", "C", "C", "C", "C", "C", "C", "C", "C", "C", "C", "C", "C", "C", "C", "C", "C", "C", "C", "C", "C", "C", "C", "C", "C", "C", "C", "C", "Ni", "Ni", "Ni", "Ni", "Ni", "Ni", "As", "Ni", "As", "As", "As", "As", "As", "Ni", "Ni", "Ni", "Ni", "Ni", "Ni", "As", "As", "As", "As", "As", "As", "Ni", "Ni", "Ni", "Ni", "Ni", "Ni", "As", "As", "As", "As", "As", "As"], "cartesian_positions_angstrom": [[0.049, 6.303, -13.743], [2.642, 6.3, -13.705], [0.072, 9.655, -13.789], [0.071, 2.925, -13.793], [2.593, 2.945, -13.752], [2.594, 9.639, -13.755], [3.838, 1.257, -12.576], [3.855, 8.011, -12.466], [3.859, 4.577, -12.472], [1.311, 2.79, -11.763], [1.314, 9.792, -11.761], [3.796, 6.292, -10.748], [1.383, 6.286, -10.62], [0.025, 1.256, -10.423], [2.53, 1.257, -10.386], [5.039, 8.551, -10.355], [5.041, 4.035, -10.356], [2.522, 4.056, -10.271], [2.523, 8.527, -10.269], [3.806, 1.254, -8.936], [1.25, 1.259, -8.928], [3.826, 3.81, -8.883], [3.825, 8.774, -8.882], [1.22, 3.818, -8.879], [1.219, 8.772, -8.881], [4.229, 6.296, -8.796], [0.817, 6.294, -8.744], [3.785, 10.062, -8.064], [1.255, 10.066, -8.068], [1.255, 2.523, -8.066], [3.787, 2.521, -8.071], [3.828, 7.548, -7.996], [3.832, 5.04, -8.003], [1.208, 5.034, -7.98], [1.204, 7.557, -7.981], [2.518, 10.068, -7.148], [2.523, 2.528, -7.156], [2.523, 5.056, -7.139], [5.038, 0.004, -7.137], [2.517, 7.522, -7.137], [-0.002, 2.513, -7.136], [5.036, 4.995, -7.04], [5.034, 7.588, -7.038], [2.52, 8.807, -6.252], [2.519, 3.777, -6.246], [2.519, 1.265, -6.257], [0.003, 1.26, -6.248], [2.524, 6.288, -6.23], [5.037, 3.75, -6.204], [-0.004, 8.836, -6.209], [5.032, 6.29, -6.191], [3.776, 1.26, -5.354], [1.262, 1.254, -5.351], [3.771, 8.822, -5.339], [1.266, 3.769, -5.334], [1.263, 6.293, -5.331], [3.774, 3.768, -5.338], [1.262, 8.813, -5.341], [3.773, 6.294, -5.325], [1.265, 2.513, -4.454], [1.264, -0.005, -4.452], [3.771, 2.515, -4.453], [1.263, 5.034, -4.445], [3.771, 0.004, -4.452], [1.262, 7.552, -4.445], [3.773, 5.032, -4.445], [3.773, 7.557, -4.447], [2.518, 7.553, -3.561], [2.518, 0.0, -3.561], [2.518, 2.518, -3.561], [2.518, 5.036, -3.561], [0.0, 7.553, -3.561], [0.0, 0.0, -3.561], [0.0, 2.518, -3.561], [5.036, 5.036, -3.561], [2.518, 8.812, -2.67], [2.518, 1.259, -2.67], [2.518, 3.777, -2.67], [2.518, 6.294, -2.67], [0.0, 8.812, -2.67], [0.0, 1.259, -2.67], [5.036, 3.777, -2.67], [5.036, 6.294, -2.67], [3.777, 6.294, -1.78], [3.777, 8.812, -1.78], [3.777, 1.259, -1.78], [3.777, 3.777, -1.78], [1.259, 6.294, -1.78], [1.259, 8.812, -1.78], [1.259, 1.259, -1.78], [1.259, 3.777, -1.78], [3.777, 7.553, -0.89], [3.777, 10.071, -0.89], [3.777, 2.518, -0.89], [3.777, 5.036, -0.89], [1.259, 7.553, -0.89], [1.259, 10.071, -0.89], [1.259, 2.518, -0.89], [1.259, 5.036, -0.89], [0.0, 5.036, 0.0], [0.0, 7.553, 0.0], [0.0, 0.0, 0.0], [0.0, 2.518, 0.0], [2.518, 5.036, 0.0], [2.518, 7.553, 0.0], [2.518, 0.0, 0.0], [2.518, 2.518, 0.0], [0.0, 6.294, 0.89], [0.0, 8.812, 0.89], [0.0, 1.259, 0.89], [5.036, 3.777, 0.89], [2.518, 6.294, 0.89], [2.518, 8.812, 0.89], [2.518, 1.259, 0.89], [2.518, 3.777, 0.89], [1.259, 3.777, 1.78], [1.259, 6.294, 1.78], [1.259, 8.812, 1.78], [1.259, 1.259, 1.78], [3.777, 3.777, 1.78], [3.777, 6.294, 1.78], [3.777, 8.812, 1.78], [3.777, 1.259, 1.78], [1.259, 5.036, 2.67], [1.259, 7.553, 2.67], [1.259, 0.0, 2.67], [1.259, 2.518, 2.67], [3.777, 5.036, 2.67], [3.777, 7.553, 2.67], [3.777, 0.0, 2.67], [3.777, 2.518, 2.67], [2.518, 2.518, 3.561], [2.518, 5.036, 3.561], [2.518, 7.553, 3.561], [2.518, 0.0, 3.561], [5.036, 2.518, 3.561], [5.036, 5.036, 3.561], [5.036, 7.553, 3.561], [0.0, 0.0, 3.561], [5.032, 6.298, 4.446], [2.52, 6.297, 4.45], [5.034, 3.773, 4.445], [2.515, 3.774, 4.447], [-0.007, 8.817, 4.45], [5.035, 1.254, 4.448], [2.515, 8.814, 4.451], [2.521, 1.257, 4.452], [1.254, 6.301, 5.333], [3.78, 6.303, 5.34], [3.778, 3.773, 5.335], [1.253, 3.77, 5.335], [3.776, 8.819, 5.346], [1.25, 8.818, 5.34], [3.784, 1.254, 5.344], [1.254, 1.25, 5.339], [3.775, 5.036, 6.214], [1.252, 5.036, 6.211], [3.779, 7.566, 6.23], [1.252, 2.504, 6.225], [1.248, 7.565, 6.228], [3.783, 2.509, 6.226], [3.78, 10.073, 6.248], [1.25, 10.069, 6.246], [2.509, 5.032, 7.077], [2.516, 2.495, 7.091], [2.512, 7.574, 7.093], [5.034, 5.026, 7.112], [5.032, 7.541, 7.142], [0.002, 2.518, 7.137], [2.514, 0.003, 7.138], [5.034, 10.071, 7.153], [2.505, 6.33, 7.926], [2.511, 3.738, 7.932], [2.512, 8.816, 8.022], [5.032, 3.799, 8.03], [5.034, 6.254, 8.027], [2.523, 1.258, 8.028], [5.03, 1.265, 8.046], [0.001, 8.801, 8.043], [3.716, 6.292, 8.865], [3.719, 3.769, 8.871], [1.305, 3.779, 8.89], [1.305, 6.293, 8.893], [3.766, 8.808, 8.951], [1.267, 1.27, 8.953], [1.266, 8.81, 8.958], [3.771, 1.259, 8.96], [3.325, 5.031, 9.625], [1.702, 5.034, 9.679], [3.728, 2.552, 9.769], [3.726, 7.512, 9.762], [1.302, 2.553, 9.773], [1.3, 7.522, 9.771], [3.756, 10.067, 9.817], [1.279, 0.006, 9.822], [5.032, 2.8, 11.16], [5.03, 7.269, 11.156], [2.516, 2.778, 11.247], [2.513, 7.291, 11.245], [0.003, 10.07, 11.276], [2.532, 10.07, 11.314], [3.894, 5.032, 11.499], [1.269, 5.039, 11.63], [3.824, 1.532, 12.649], [3.821, 8.534, 12.647], [1.33, 3.318, 13.35], [1.332, 6.748, 13.355], [1.31, 10.072, 13.46], [0.069, 1.691, 14.642], [0.07, 8.381, 14.638], [2.581, 1.671, 14.672], [2.581, 8.405, 14.674], [0.116, 5.029, 14.598], [2.56, 5.03, 14.622], [3.863, 10.072, 15.796], [3.849, 3.398, 15.716], [3.85, 6.665, 15.696], [1.325, 1.683, 16.717], [1.322, 5.023, 16.673], [1.32, 8.396, 16.718], [2.588, 3.359, 17.834], [2.594, 6.693, 17.797], [2.584, 10.087, 17.867], [0.071, 3.353, 17.842], [0.067, 6.696, 17.808], [0.077, 10.089, 17.881], [3.839, 1.689, 19.004], [3.845, 5.028, 18.961], [3.838, 8.386, 18.959], [1.341, 3.314, 19.96], [1.348, 6.708, 19.88], [1.342, 10.118, 19.983]]}, "structure_relaxed_in_r2scan": {"lattice_angstrom": [[5.035, 0.0, 0.0], [0.0, 10.071, 0.0], [0.008, -4.618, 34.758]], "species": ["Ni", "Ni", "Ni", "Ni", "Ni", "Ni", "As", "As", "As", "As", "As", "Ni", "As", "Ni", "Ni", "Ni", "Ni", "Ni", "Ni", "C", "C", "C", "C", "C", "C", "C", "C", "C", "C", "C", "C", "C", "C", "C", "C", "C", "C", "C", "C", "C", "C", "C", "C", "C", "C", "C", "C", "C", "C", "C", "C", "C", "C", "C", "C", "C", "C", "C", "C", "C", "C", "C", "C", "C", "C", "C", "C", "C", "C", "C", "C", "C", "C", "C", "C", "C", "C", "C", "C", "C", "C", "C", "C", "C", "C", "C", "C", "C", "C", "C", "C", "C", "C", "C", "C", "C", "C", "C", "C", "C", "C", "C", "C", "C", "C", "C", "C", "C", "C", "C", "C", "C", "C", "C", "C", "C", "C", "C", "C", "C", "C", "C", "C", "C", "C", "C", "C", "C", "C", "C", "C", "C", "C", "C", "C", "C", "C", "C", "C", "C", "C", "C", "C", "C", "C", "C", "C", "C", "C", "C", "C", "C", "C", "C", "C", "C", "C", "C", "C", "C", "C", "C", "C", "C", "C", "C", "C", "C", "C", "C", "C", "C", "C", "C", "C", "C", "C", "C", "C", "C", "C", "C", "C", "C", "C", "C", "C", "C", "C", "C", "C", "C", "C", "C", "C", "Ni", "Ni", "Ni", "Ni", "Ni", "Ni", "As", "Ni", "As", "As", "As", "As", "As", "Ni", "Ni", "Ni", "Ni", "Ni", "Ni", "As", "As", "As", "As", "As", "As", "Ni", "Ni", "Ni", "Ni", "Ni", "Ni", "As", "As", "As", "As", "As", "As"], "cartesian_positions_angstrom": [[0.02, 6.31, -13.714], [2.615, 6.301, -13.674], [0.04, 9.668, -13.771], [0.038, 2.913, -13.77], [2.577, 2.937, -13.747], [2.576, 9.652, -13.752], [3.817, 1.255, -12.536], [3.827, 8.031, -12.431], [3.834, 4.568, -12.446], [1.3, 2.803, -11.763], [1.3, 9.785, -11.768], [3.834, 6.292, -10.744], [1.375, 6.294, -10.63], [0.003, 1.257, -10.414], [2.527, 1.256, -10.405], [5.013, 8.576, -10.35], [5.015, 4.015, -10.35], [2.526, 4.07, -10.304], [2.528, 8.519, -10.307], [3.783, 1.26, -8.919], [1.254, 1.255, -8.919], [3.796, 3.807, -8.871], [3.795, 8.787, -8.872], [1.233, 3.812, -8.873], [1.233, 8.775, -8.874], [4.231, 6.299, -8.8], [0.832, 6.293, -8.751], [3.775, 10.069, -8.062], [1.262, 10.063, -8.064], [1.258, 2.52, -8.069], [3.779, 2.522, -8.064], [3.823, 7.558, -8.007], [3.823, 5.04, -8.007], [1.213, 5.032, -7.986], [1.214, 7.554, -7.986], [2.519, 10.065, -7.14], [2.518, 2.524, -7.149], [2.52, 5.061, -7.144], [5.034, 0.002, -7.142], [2.521, 7.527, -7.144], [-0.0, 2.515, -7.14], [5.034, 4.997, -7.05], [5.034, 7.594, -7.05], [2.518, 8.805, -6.247], [2.519, 3.78, -6.252], [2.518, 1.262, -6.258], [0.0, 1.258, -6.258], [2.521, 6.294, -6.24], [5.034, 3.753, -6.212], [-0.001, 8.837, -6.21], [5.031, 6.295, -6.202], [3.777, 1.26, -5.358], [1.258, 1.262, -5.359], [3.772, 8.821, -5.338], [1.264, 3.769, -5.341], [1.263, 6.291, -5.339], [3.772, 3.767, -5.341], [1.263, 8.82, -5.335], [3.772, 6.293, -5.334], [1.264, 2.514, -4.454], [1.264, 0.009, -4.454], [3.772, 2.513, -4.454], [1.262, 5.034, -4.45], [3.772, 0.006, -4.454], [1.262, 7.55, -4.451], [3.774, 5.033, -4.45], [3.774, 7.553, -4.451], [2.518, 7.553, -3.561], [2.518, 0.0, -3.561], [2.518, 2.518, -3.561], [2.518, 5.036, -3.561], [0.0, 7.553, -3.561], [0.0, 0.0, -3.561], [0.0, 2.518, -3.561], [5.036, 5.036, -3.561], [2.518, 8.812, -2.67], [2.518, 1.259, -2.67], [2.518, 3.777, -2.67], [2.518, 6.294, -2.67], [0.0, 8.812, -2.67], [0.0, 1.259, -2.67], [5.036, 3.777, -2.67], [5.036, 6.294, -2.67], [3.777, 6.294, -1.78], [3.777, 8.812, -1.78], [3.777, 1.259, -1.78], [3.777, 3.777, -1.78], [1.259, 6.294, -1.78], [1.259, 8.812, -1.78], [1.259, 1.259, -1.78], [1.259, 3.777, -1.78], [3.777, 7.553, -0.89], [3.777, 10.071, -0.89], [3.777, 2.518, -0.89], [3.777, 5.036, -0.89], [1.259, 7.553, -0.89], [1.259, 10.071, -0.89], [1.259, 2.518, -0.89], [1.259, 5.036, -0.89], [0.0, 5.036, 0.0], [0.0, 7.553, 0.0], [0.0, 0.0, 0.0], [0.0, 2.518, 0.0], [2.518, 5.036, 0.0], [2.518, 7.553, 0.0], [2.518, 0.0, 0.0], [2.518, 2.518, 0.0], [0.0, 6.294, 0.89], [0.0, 8.812, 0.89], [0.0, 1.259, 0.89], [5.036, 3.777, 0.89], [2.518, 6.294, 0.89], [2.518, 8.812, 0.89], [2.518, 1.259, 0.89], [2.518, 3.777, 0.89], [1.259, 3.777, 1.78], [1.259, 6.294, 1.78], [1.259, 8.812, 1.78], [1.259, 1.259, 1.78], [3.777, 3.777, 1.78], [3.777, 6.294, 1.78], [3.777, 8.812, 1.78], [3.777, 1.259, 1.78], [1.259, 5.036, 2.67], [1.259, 7.553, 2.67], [1.259, 0.0, 2.67], [1.259, 2.518, 2.67], [3.777, 5.036, 2.67], [3.777, 7.553, 2.67], [3.777, 0.0, 2.67], [3.777, 2.518, 2.67], [2.518, 2.518, 3.561], [2.518, 5.036, 3.561], [2.518, 7.553, 3.561], [2.518, 0.0, 3.561], [5.036, 2.518, 3.561], [5.036, 5.036, 3.561], [5.036, 7.553, 3.561], [0.0, 0.0, 3.561], [5.036, 6.298, 4.45], [2.52, 6.296, 4.451], [5.035, 3.773, 4.447], [2.521, 3.774, 4.449], [-0.0, 8.816, 4.451], [5.036, 1.255, 4.45], [2.521, 8.815, 4.455], [2.521, 1.257, 4.453], [1.258, 6.297, 5.34], [3.78, 6.293, 5.343], [3.781, 3.768, 5.341], [1.257, 3.77, 5.335], [3.783, 8.817, 5.35], [1.255, 8.817, 5.344], [3.783, 1.254, 5.346], [1.256, 1.255, 5.341], [3.783, 5.03, 6.225], [1.255, 5.032, 6.219], [3.786, 7.559, 6.232], [1.254, 2.507, 6.229], [1.254, 7.563, 6.229], [3.787, 2.508, 6.235], [3.78, 10.073, 6.25], [1.26, 10.073, 6.244], [2.515, 5.034, 7.088], [2.517, 2.496, 7.1], [2.518, 7.573, 7.1], [5.041, 5.038, 7.126], [5.04, 7.548, 7.145], [0.006, 2.518, 7.146], [2.518, -0.002, 7.144], [5.04, 10.065, 7.148], [2.518, 6.33, 7.94], [2.52, 3.739, 7.94], [2.524, 8.813, 8.027], [5.042, 3.805, 8.029], [5.038, 6.267, 8.036], [2.519, 1.256, 8.024], [5.041, 1.258, 8.039], [0.003, 8.805, 8.042], [3.732, 6.297, 8.878], [3.737, 3.776, 8.876], [1.307, 3.771, 8.895], [1.308, 6.291, 8.897], [3.779, 8.806, 8.961], [1.266, 1.258, 8.954], [1.268, 8.806, 8.952], [3.777, 1.267, 8.954], [3.35, 5.035, 9.64], [1.713, 5.03, 9.689], [3.755, 2.555, 9.764], [3.755, 7.517, 9.766], [1.282, 2.542, 9.762], [1.281, 7.522, 9.763], [3.776, 10.074, 9.809], [1.268, -0.005, 9.81], [5.05, 2.81, 11.197], [5.048, 7.259, 11.196], [2.5, 2.754, 11.24], [2.501, 7.313, 11.242], [0.013, 10.072, 11.296], [2.524, 10.072, 11.305], [3.896, 5.035, 11.519], [1.32, 5.036, 11.634], [3.822, 1.544, 12.658], [3.822, 8.525, 12.654], [1.314, 3.298, 13.322], [1.319, 6.76, 13.338], [1.304, 10.073, 13.426], [0.063, 1.677, 14.643], [0.064, 8.392, 14.639], [2.563, 1.66, 14.661], [2.561, 8.415, 14.66], [0.102, 5.026, 14.568], [2.543, 5.019, 14.603], [3.843, 10.073, 15.808], [3.84, 3.394, 15.708], [3.833, 6.662, 15.669], [1.31, 1.681, 16.701], [1.296, 5.017, 16.636], [1.305, 8.403, 16.704], [2.572, 3.362, 17.81], [2.571, 6.69, 17.774], [2.57, 10.084, 17.853], [0.055, 3.348, 17.84], [0.052, 6.699, 17.797], [0.053, 10.091, 17.875], [3.814, 1.693, 19.014], [3.829, 5.03, 18.948], [3.823, 8.378, 18.946], [1.326, 3.316, 19.942], [1.327, 6.708, 19.842], [1.318, 10.119, 19.98]]}}], "notes_on_the_results": {"notes": ["the search could add or remove atoms at the chemical potentials given, as if from a reservoir, and the interface energy includes what that gained; had the two crystals been their only source, with pure elements left over, the same cells would give 4.03 J/m², or less if those elements reacted in turn"]}, "run_times": ["structure search with the learned potential PET-MAD, 2 runs (158 to 232 atoms): 875 to 1,355 s each on 16 vCPUs (AMD EPYC).", "r²SCAN relaxation in our DFT code, 2 runs (158 to 232 atoms): 353 to 820 s each on 16 vCPUs (AMD EPYC, Intel Xeon).", "r²SCAN single point in our DFT code (158 atoms): 487 s on 16 vCPUs (AMD EPYC).", "r²SCAN single point in our DFT code (232 atoms): 318 s on 16 vCPUs (AMD EPYC)."]}